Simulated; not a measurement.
{"formula": "Eu2BN2Cl", "space_group": "R-3m", "property": "Bader charges", "method": {"name": "r²SCAN, with Bader's analysis of the density", "program": "our DFT code", "known_error": "In our tests on over 100 crystals, our DFT code's and VASP's mean charges of an element differed by 0.01 e in the median, and by about 0.3 e at most, in perchlorates, where our DFT code's match a calculation with all the electrons."}, "notes": ["A Bader charge is not an oxidation state: in a salt it's usually smaller, and in an alloy it also counts how the atoms share the space.", "Our own script averages the atoms' charges, and gives any maximum of the density on a bond between two like atoms of a non-metal or metalloid to those atoms.", "Electrons between the atoms, as in an electride, count as an atom's unless the density has a maximum there.", "The remaining notes are on the crystal's structure and ground state.", "r²SCAN can make the volume of a compound of divalent Eu 5% too small.", "r²SCAN can choose the wrong magnetic order in a metal."], "caution": "The crystal's structure or ground state is in some doubt; see the notes after the results.", "structure": {"cell": {"a": 3.988, "c": 25.759}, "sites": [["Eu", "6c", 0, 0, 0.2475], ["B", "3a", 0, 0, 0], ["N", "6c", 0, 0, 0.0521], ["Cl", "3b", 0, 0, 0.5]], "relaxed_in": "r²SCAN", "starting_structure": "a calculated one, made by putting other elements into a structure from the Materials Project or the Crystallography Open Database and relaxing it with the learned potential PET-OMat"}, "values": {"mean_charges_e": {"Eu": 1.54, "B": 2.12, "N": -2.17, "Cl": -0.86}, "mean_basin_volumes_Å3": {"Eu": 20.3, "B": 4.0, "N": 21.9, "Cl": 29.9}}, "ground_state": {"method": "r²SCAN", "program": "our DFT code", "energy_above_hull_meV_per_atom": 0, "magnetic_order": "ferromagnetic", "kind_of_order_is_decided_in_this_method": false}, "notes_on_the_results": {"notes": ["The remaining notes are on the crystal's structure and ground state.", "The magnetic order is undecided, since the lowest states are too close to rank with confidence.", "r²SCAN puts europium's filled 4f states too high, which often closes a gap, and then makes its magnetic order unreliable. In that functional the crystal's electrons nearly fill whole bands, so the real one may well be a semiconductor."]}, "run_times": {"this_property": ["Our DFT code, r²SCAN single point with Bader charges (6 atoms, 800 k-points, spin-polarised): 98 s on 4 vCPUs (Intel Xeon)."]}}